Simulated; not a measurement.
{"formula": "TiNbN2", "space_group": "P4/mmm", "property": "phonon spectrum", "method": {"name": "harmonic phonons by finite displacements in r²SCAN", "program": "Our DFT code for the forces and phonopy 4.13 for the interpolation, with our own scripts for the force constants and sums", "known_error": "In our tests of r²SCAN, 11 of 136 crystals with a measured structure had an imaginary mode, and in 7 crystals whose lowest mode was at 20i to 73i cm⁻¹, VASP's lay within 9 cm⁻¹ of it."}, "notes": ["The electrons are smeared by 0.15 eV, which weakens any anomaly that comes from the Fermi surface.", "The zone's boundary is listed only where a wave doubles the cell.", "In a metal an imaginary mode can depend on the functional: in our test on a compound without moments, one of about 70i cm⁻¹ in r²SCAN was a real 75 in PBEsol.", "The k-points can move a metal's low modes far: in our tests a denser mesh raised one by half in one metal, and made a large imaginary one real in another.", "A negative frequency is an imaginary one.", "Wavevectors q are in the reciprocal axes of the conventional cell."], "caution": "Some of these results are doubtful; see the notes after them.", "structure": {"cell": {"a": 3.066, "c": 4.324}, "sites": [["Ti", "1a", 0, 0, 0], ["Nb", "1d", 0.5, 0.5, 0.5], ["N", "1b", 0, 0, 0.5], ["N", "1c", 0.5, 0.5, 0]], "relaxed_in": "r²SCAN", "starting_structure": "an ordered model of a disordered alloy, made by putting other elements into a structure from the Materials Project or the Crystallography Open Database and relaxing it with the learned potential PET-OMat"}, "values": {"has_imaginary_modes": true, "most_imaginary_frequency_cm-1": -160, "most_imaginary_at": "q = (1/2, 3/8, 1/4)", "highest_frequency_cm-1": 623, "optical_frequencies_at_gamma_cm-1": [168, 176, 176, 451, 451, 457, 512, 512, 532], "frequencies_at_zone_boundary_cm-1": {"M": [29, 29, 158, 192, 213, 213, 479, 479, 479, 534, 534, 536], "A": [75, 75, 190, 231, 235, 235, 462, 462, 521, 522, 522, 617], "R": [117, 123, 127, 134, 144, 171, 468, 476, 502, 571, 590, 599], "Z": [131, 131, 175, 175, 185, 219, 447, 447, 497, 497, 510, 610], "X": [147, 162, 168, 183, 190, 213, 440, 490, 510, 511, 582, 612]}, "dispersion_cm-1": {"(ζ, 0, 0)": {"ζ = 0": [0, 0, 0, 168, 176, 176, 451, 451, 457, 512, 512, 532], "ζ = 1/8*": [56, 83, 110, 170, 178, 187, 455, 460, 463, 530, 533, 536], "ζ = 1/4*": [99, 140, 161, 178, 197, 199, 449, 477, 485, 524, 574, 575], "ζ = 3/8*": [132, 160, 163, 188, 197, 210, 443, 488, 504, 515, 586, 603], "ζ = 1/2": [147, 162, 168, 183, 190, 213, 440, 490, 510, 511, 582, 612]}, "(ζ, ζ, 0)": {"ζ = 0": [0, 0, 0, 168, 176, 176, 451, 451, 457, 512, 512, 532], "ζ = 1/8*": [105, 106, 137, 182, 185, 189, 454, 455, 477, 518, 528, 579], "ζ = 1/4": [131, 143, 194, 198, 198, 202, 455, 457, 498, 515, 521, 623], "ζ = 3/8*": [63, 103, 151, 186, 192, 209, 466, 469, 497, 521, 528, 581], "ζ = 1/2": [29, 29, 158, 192, 213, 213, 479, 479, 479, 534, 534, 536]}, "(0, 0, ζ)": {"ζ = 0": [0, 0, 0, 168, 176, 176, 451, 451, 457, 512, 512, 532], "ζ = 1/8*": [90, 90, 99, 138, 155, 155, 454, 454, 473, 509, 509, 543], "ζ = 1/4*": [75, 87, 87, 171, 171, 183, 455, 455, 494, 505, 505, 576], "ζ = 3/8*": [89, 89, 126, 190, 190, 223, 450, 450, 500, 500, 506, 603], "ζ = 1/2": [131, 131, 175, 175, 185, 219, 447, 447, 497, 497, 510, 610]}}, "density_of_states": {"bin_width_cm-1": 40, "percent_of_modes": [1, 3, 8, 17, 15, 6, 0, 0, 0, 0, 0, 13, 15, 9, 9, 5], "percent_imaginary": 0.1}, "mean_frequency_cm-1": null, "zero_point_energy_meV_per_atom": null, "vibrational_entropy_J_per_K_mol_atoms": null, "isochoric_heat_capacity_J_per_K_mol_atoms": null}, "ground_state": {"method": "r²SCAN", "program": "our DFT code", "energy_above_hull_meV_per_atom": 119, "magnetic_order": "none"}, "notes_on_the_results": {"notes": ["The force constants are from frozen waves at 10 distinct wavevectors, on a superlattice that is at least 12 Å across. The softest waves were calculated again with more k-points. One more wave was calculated, where the interpolation was imaginary.", "There are imaginary modes at 1 of the 11 wavevectors that were calculated. The lowest calculated mode is 160i cm⁻¹ at q = (1/2, 3/8, 1/4). It has 82% of its kinetic energy on Nb and 14% on N, and moves the atoms mostly perpendicular to c. So the crystal, as calculated, would distort at 0 K, unless zero-point motion prevents it. Heat can make such a structure stable, which harmonic phonons can't show.", "The sums over the modes don't count as values, since they need every mode to be real. With every imaginary mode, which is 0.1% of all, taken as a real one of the same size, the sums over the zone give a mean frequency of 336 cm⁻¹, a zero-point energy of 62.4 meV per atom, and at 298 K an entropy of 21.4 and a heat capacity of 19.5 J/(K·mol of atoms). The lowest gap in the spectrum runs from 240 to 440 cm⁻¹.", "The dispersion's lines are in the reciprocal axes of the conventional cell, and run from Γ up to the wave that doubles the primitive cell. A point with * is interpolated, which is least sure for the lowest branches, and can make a real mode imaginary. Here the interpolation may well make the lowest modes too soft.", "The remaining notes are on the crystal's structure and ground state.", "Another structure of this formula, one from the Materials Project in space group R-3m, lies 20 meV per atom below the crystal."]}, "run_times": {"this_property": ["Our DFT code, r²SCAN single point, 2 runs (4 atoms): 11 s (4,000 k-points) and 16 s (9,600 k-points) on 4 vCPUs (Intel Xeon).", "Our DFT code, r²SCAN single point, 36 runs: from 13 s (4 atoms, 4,000 k-points) to 2.0 min (32 atoms, 432 k-points) on 16 vCPUs (AMD EPYC), summing to 24 min.", "phonopy, phonon spectrum and thermal properties from given force constants (4 atoms): 2 s on 4 vCPUs (AMD EPYC).", "phonopy, phonon density of states from given force constants (4 atoms): 2 s on 4 vCPUs (AMD EPYC).", "phonopy, phonon dispersion from given force constants (4 atoms): 2 s on 4 vCPUs (AMD EPYC).", "Together these used 6.3 vCPU-hours."]}}